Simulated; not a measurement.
{"formula": "Zr5InSb2", "space_group": "I4/mcm", "property": "Mössbauer parameters", "of": {"nucleus": "121Sb"}, "method": {"name": "r²SCAN", "program": "dft", "known_error": "In our tests its isomer shifts missed 16 measured ones by 0.5 mm/s on average, and its quadrupole couplings missed 83 measured ones of various elements, three of them Sb's, by 10% in the median."}, "notes": ["The parameters are for atoms at rest. Velocities are for the γ ray of 37.13 keV. The coupling is eQVzz, for the ground level's tabulated quadrupole moment Q of −543 mb (Stone, IAEA, INDC(NDS)-0833, 2021).", "The isomer shift is against InSb, from the density at the nucleus by a straight line that is fitted to the measured shifts of 16 sites. In our tests that line put InSb itself at +0.47 mm/s, and not at zero. How well it ranks similar crystals hasn't been tested.", "Spin–orbit coupling is left out, which can move the gradients at and beside In and Sb. In our tests it moved some heavy elements' by next to nothing, and Bi's in Bi₂Se₃ by over half."], "values": {"sites": {"Sb": {"isomer_shift_mm_per_s": 2.23, "quadrupole_coupling_mm_per_s": -5.44, "Vzz_1e21_V_per_m2": 12.4, "asymmetry": 0.72, "Vzz_axis": "along c"}}}, "structure": {"cell": {"a": 11.234, "c": 5.658}, "sites": [["Zr", "4b", 0, 0.5, 0.25], ["Zr", "16k", 0.0778, 0.2226, 0], ["In", "4a", 0, 0, 0.25], ["Sb", "8h", 0.1632, 0.6632, 0]], "relaxed_in": "r²SCAN", "starting_structure": "a guess, made by putting other elements into another crystal's structure, and relaxing or resizing it with learned potentials"}, "ground_state": {"method": "r²SCAN", "program": "dft", "energy_above_hull_meV_per_atom": 0, "magnetic_order": "none"}, "notes_on_the_results": {"notes": ["By Löwdin's projections, Sb's valence shell holds 1.47 s and 3.72 p electrons, of which the p orbital along the axis of Vzz holds 1.20 electrons, and the two across it 1.26 each on average. These counts move charge from anions to cations, so they compare only between sites with like neighbours, and to about 0.03 electron. In our tests an imbalance of under 0.2 electron followed the gradient poorly. In a few test crystals an s electron was worth about −19 mm/s of shift, and a p electron +1."]}, "run_times": {"this_property": ["r²SCAN single point with electric field gradients, 2 runs (16 atoms): 10 s (320 k-points) and 15 s (648 k-points) on 16 vCPUs (AMD EPYC).", "r²SCAN single point (16 atoms, 320 k-points): 15 s on 16 vCPUs (AMD EPYC).", "Together these used 11 vCPU-minutes."]}}